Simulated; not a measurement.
{"material": "amorphous SiO₂/largely crystalline HfO₂ with an oxide layer of 75% Te and 25% Dy", "family": "dipole layers between amorphous silica and largely crystalline hafnia", "design": {"dopant": "Te", "codopant": "Dy", "share": 25}, "added_cations_1e14_per_cm2": {"Dy": 1.81, "Te": 5.44}, "method": "Learned potentials made this structure. NEP89 quenched the two films, and PET-MAD relaxed them, and then, with every mass set to 25 u, melted the middle of the stack at 5000 K, held it at 3200 K for 4.5 ps, cooled it to 1400 K in 9 ps and then to 100 K, and relaxed it. r²SCAN in our DFT code at 500 eV (PAW, Γ point, dipole correction) then relaxed it for up to 12 steps, towards 0.12 eV/Å. Atoms tagged 0 stayed where the potentials put them, and those tagged 2 moved as one body. The undoped stacks' and crystalline oxides' values were calculated beforehand in our DFT code, with the same PAW files. A threshold shift is the vacuum step of a blank, which is the same stack with a layer of HfO₂, less this stack's. The learned potential is poor for open 4f shells, so it melted Y in place of Dy, and only the DFT relaxation tells the two apart. There Dy is trivalent, with its 4f electrons held in the core, so their levels are left out of the gap.", "check_against_measurements": "This method missed its check: for six elements, differences between mean shifts were 0.32 V off, where 0.25 was allowed and predicting no change gives 0.44. That supports a large change's direction, and not its size. The other quantities are unchecked. Measured with Dy alone, in other stacks: about −0.25 V from a 1 nm cap, of which an unknown share reached the interface (Van Elshocht et al., Journal of Vacuum Science and Technology B 27, 209, 2009). No measured shift was compared for Te.", "limits": "There is no silicon channel, gate metal or fixed charge, and the layer was put at the interface by hand. The potentials have no explicit long-range electrostatics. PET-MAD's energies favour large dipoles more than r²SCAN's do, so it probably exaggerates differences between layers. The slab's free faces can set its gap. The melt's height is fixed by an assumed volume for each oxide, which the added thickness mostly repeats.", "note": "This is one small glass. Its step scatters from glass to glass by 0.6 to 1.2 V, depending on the layer, so only the mean of many is a prediction. A state's shares are as our DFT code divides it among the atoms, and another division would give other shares.", "caution": "Some of these results are doubtful; see the notes after them.", "zero_of_the_shifts": "The blank only adds HfO₂ to HfO₂, which should shift nothing, yet its vacuum step lies 0.26 ± 0.05 V from that of the stack with no layer, for an unknown cause. So the zero of these shifts is unsure by about that much, and those from the blank were mostly more negative than the measured ones.", "threshold_shift_of_all_cells_V": {"mean": -0.775, "standard_error": 0.076, "cells": 127, "mean_from_the_stack_with_no_layer": -0.503}, "r2SCAN": {"vacuum_step_hafnia_less_silica_eV": -0.389, "slab_gap_eV": 3.387, "highest_filled_state_shares": {"Si": 0.0, "O": 0.83, "Hf": 0.02, "Dy": 0.01, "Te": 0.14}, "lowest_empty_state_shares": {"Si": 0.04, "O": 0.44, "Hf": 0.0, "Dy": 0.0, "Te": 0.52}, "threshold_shift_V": -1.016, "largest_force_left_eV_per_angstrom": 0.083, "dopants": {"Dy": {"effective_coordination_number": 5.82, "oxygen_bond_angstrom": 2.289, "share_of_its_oxygens_on_Si": 0.18, "share_of_its_oxygens_on_Hf": 0.73}, "Te": {"effective_coordination_number": 2.98, "oxygen_bond_angstrom": 1.903, "share_of_its_oxygens_on_Si": 0.32, "share_of_its_oxygens_on_Hf": 0.42}}, "Si_O_Si_bridges": 44, "oxygens_on_one_Si": 8, "O_O_bonds": 0}, "structure_from_the_learned_potentials": {"cell_angstrom": [10.5, 10.5, 30.0], "elements": "Si O Si O O Si Si O Si O O O O Si O Si O O O O Si O Si O O Si Si Si O O O O Si O O Si O O O Si O O O Si O Si O O O O O O O Si Si O O O O O O O Si Si Si O Si O O Si O O O Hf O O O Hf Hf O Hf O O O O O O O O O O Hf O O O Hf O O O Hf O O O O O Hf O O O Hf O Hf O Hf Hf O Hf O O O O O Hf Hf O Hf Hf O O O Hf O Hf Hf O O Hf O O O Hf O Hf Hf Dy O O Te Te O O O O Te O Te O Dy Te O O O O O Te O O", "tags": "00001100011011111111101000011110101011010100110101001100111000000000110012211121221212212221111111212211222122122122121112221111221221122122211111111111111111111111111", "positions_angstrom": [[4.75, 7.036, 8.757], [2.42, 5.132, 6.012], [0.911, 1.338, 6.276], [9.968, 1.146, 5.508], [8.274, 0.836, 12.132], [7.213, 5.555, 9.381], [4.015, 5.354, 6.389], [6.361, 6.863, 8.968], [9.177, 10.267, 5.94], [10.296, 7.379, 10.057], [5.537, 0.945, 11.974], [8.077, 5.046, 8.11], [7.386, 7.086, 14.388], [4.172, 0.797, 11.103], [6.094, 4.582, 10.069], [9.859, 5.902, 10.686], [2.579, 4.367, 10.524], [4.495, 6.891, 14.261], [4.496, 0.881, 9.518], [1.916, 8.933, 9.622], [1.616, 4.866, 9.353], [4.184, 5.686, 7.998], [2.949, 8.503, 10.802], [8.884, 2.545, 8.222], [4.571, 6.675, 5.601], [6.017, 2.934, 6.364], [1.333, 4.062, 6.605], [6.966, 1.557, 11.5], [2.043, 7.994, 12.082], [3.811, 4.188, 16.987], [3.649, 9.814, 11.429], [9.097, 10.41, 7.58], [0.195, 3.913, 12.883], [2.568, 8.235, 5.62], [3.035, 1.875, 11.514], [8.727, 3.839, 7.249], [0.275, 10.435, 12.314], [7.019, 1.284, 9.887], [7.56, 3.459, 6.16], [7.325, 6.408, 15.916], [10.188, 4.301, 6.612], [6.996, 3.112, 11.938], [1.618, 2.688, 5.77], [0.97, 7.788, 8.973], [1.868, 6.417, 8.965], [9.831, 1.07, 11.636], [4.386, 8.223, 7.697], [10.239, 2.595, 12.006], [6.209, 0.022, 7.616], [9.848, 0.827, 10.034], [0.701, 8.116, 7.438], [10.209, 9.089, 5.42], [0.04, 4.782, 9.727], [2.962, 3.484, 11.815], [6.171, 10.5, 5.986], [0.667, 1.459, 7.876], [8.26, 5.909, 10.56], [4.472, 3.91, 12.179], [4.09, 7.473, 10.218], [5.818, 1.536, 5.525], [7.659, 10.104, 5.41], [1.819, 3.884, 8.127], [4.148, 8.184, 6.074], [5.887, 1.155, 8.726], [1.2, 8.951, 6.134], [4.926, 4.071, 5.972], [9.696, 1.158, 8.466], [5.078, 9.391, 5.485], [6.444, 5.042, 16.025], [5.95, 4.324, 11.677], [1.77, 10.483, 6.146], [5.759, 2.565, 7.935], [4.34, 0.777, 20.913], [4.472, 2.501, 24.165], [0.472, 9.505, 22.577], [4.38, 4.266, 20.47], [9.732, 6.397, 18.615], [5.301, 9.561, 20.534], [7.138, 7.751, 23.062], [2.028, 1.855, 16.238], [4.475, 6.0, 24.164], [3.329, 0.752, 24.587], [1.187, 0.745, 20.795], [5.771, 7.75, 24.535], [8.94, 8.587, 17.435], [0.474, 6.003, 22.577], [5.723, 9.504, 22.579], [8.766, 3.714, 17.282], [0.519, 4.251, 24.532], [8.248, 2.501, 22.774], [8.251, 6.002, 22.772], [3.071, 4.318, 18.902], [6.875, 7.788, 20.945], [9.659, 7.653, 20.738], [4.367, 6.116, 18.724], [5.597, 6.014, 20.432], [1.822, 5.98, 18.833], [1.184, 8.744, 18.642], [8.579, 4.252, 24.585], [0.462, 6.05, 20.394], [5.72, 2.503, 22.578], [3.33, 7.752, 24.586], [10.043, 3.873, 14.356], [1.737, 7.745, 20.918], [0.469, 2.5, 22.574], [9.724, 2.5, 24.162], [3.328, 4.252, 24.59], [1.505, 2.891, 18.733], [5.77, 4.25, 24.534], [9.727, 9.5, 24.165], [6.867, 0.781, 20.802], [9.723, 6.0, 24.162], [0.522, 0.752, 24.534], [5.318, 9.335, 17.129], [1.887, 4.252, 23.061], [3.0, 9.502, 22.775], [7.863, 0.746, 19.044], [5.723, 6.001, 22.577], [6.039, 9.681, 15.206], [1.688, 4.298, 20.921], [9.702, 4.431, 20.399], [8.581, 0.753, 24.589], [4.474, 9.502, 24.164], [7.137, 0.752, 23.064], [8.926, 6.242, 16.132], [0.426, 9.365, 20.416], [8.144, 4.127, 19.192], [9.206, 2.14, 19.517], [2.998, 2.502, 22.776], [3.001, 6.0, 22.775], [5.329, 2.425, 20.499], [5.77, 0.753, 24.536], [1.887, 0.751, 23.06], [3.026, 7.787, 19.032], [3.703, 8.08, 16.988], [8.249, 9.502, 22.781], [1.889, 7.752, 23.061], [4.359, 7.717, 20.655], [8.58, 7.749, 24.588], [0.521, 7.753, 24.533], [7.136, 4.252, 23.061], [6.887, 4.178, 20.926], [8.192, 7.857, 19.362], [0.456, 2.643, 20.423], [4.515, 6.137, 16.412], [9.573, 1.486, 15.838], [6.645, 2.634, 18.816], [1.428, 9.333, 13.438], [7.545, 0.436, 15.208], [9.114, 9.857, 19.705], [1.84, 3.792, 12.939], [6.61, 9.36, 18.873], [10.274, 5.346, 12.168], [2.715, 1.139, 17.798], [6.325, 5.666, 12.476], [10.256, 7.349, 17.017], [6.588, 2.008, 14.929], [5.584, 2.752, 16.77], [10.296, 3.131, 16.218], [0.217, 8.353, 14.324], [4.064, 9.557, 18.916], [7.173, 0.61, 17.105], [7.201, 5.985, 19.107], [6.396, 7.455, 16.786], [5.933, 7.378, 13.237], [4.027, 2.373, 18.736], [4.41, 0.707, 16.833]]}, "structure_after_r2SCAN": {"cell_angstrom": [10.5, 10.5, 30.0], "elements": "Si O Si O O Si Si O Si O O O O Si O Si O O O O Si O Si O O Si Si Si O O O O Si O O Si O O O Si O O O Si O Si O O O O O O O Si Si O O O O O O O Si Si Si O Si O O Si O O O Hf O O O Hf Hf O Hf O O O O O O O O O O Hf O O O Hf O O O Hf O O O O O Hf O O O Hf O Hf O Hf Hf O Hf O O O O O Hf Hf O Hf Hf O O O Hf O Hf Hf O O Hf O O O Hf O Hf Hf Dy O O Te Te O O O O Te O Te O Dy Te O O O O O Te O O", "tags": "00001100011011111111101000011110101011010100110101001100111000000000110012211121221212212221111111212211222122122122121112221111221221122122211111111111111111111111111", "positions_angstrom": [[4.75, 7.036, 8.757], [2.42, 5.132, 6.012], [0.911, 1.338, 6.276], [9.968, 1.146, 5.508], [8.319, 0.868, 12.092], [7.213, 5.553, 9.378], [4.015, 5.354, 6.389], [6.361, 6.863, 8.968], [9.177, 10.267, 5.94], [10.306, 7.374, 10.058], [5.566, 0.968, 11.959], [8.077, 5.046, 8.11], [7.86, 6.844, 14.142], [4.201, 0.806, 11.094], [6.109, 4.553, 10.033], [9.871, 5.894, 10.672], [2.619, 4.39, 10.502], [4.911, 6.981, 14.227], [4.502, 0.868, 9.504], [1.921, 8.928, 9.622], [1.632, 4.874, 9.347], [4.184, 5.686, 7.998], [2.962, 8.513, 10.806], [8.884, 2.545, 8.222], [4.571, 6.675, 5.601], [6.017, 2.934, 6.364], [1.333, 4.062, 6.605], [6.992, 1.593, 11.497], [2.067, 8.041, 12.104], [4.374, 3.865, 16.737], [3.672, 9.826, 11.414], [9.097, 10.41, 7.58], [0.258, 3.878, 12.792], [2.568, 8.235, 5.62], [3.073, 1.897, 11.483], [8.727, 3.839, 7.249], [0.273, 10.406, 12.319], [7.026, 1.304, 9.878], [7.56, 3.459, 6.16], [7.856, 6.141, 15.65], [10.188, 4.301, 6.612], [7.034, 3.147, 11.929], [1.618, 2.688, 5.77], [0.97, 7.788, 8.973], [1.87, 6.421, 8.944], [9.877, 1.054, 11.597], [4.386, 8.223, 7.697], [10.341, 2.582, 11.87], [6.209, 0.022, 7.616], [9.868, 0.764, 10.008], [0.701, 8.116, 7.438], [10.209, 9.089, 5.42], [0.055, 4.781, 9.709], [3.023, 3.502, 11.783], [6.171, 10.5, 5.986], [0.667, 1.459, 7.876], [8.28, 5.91, 10.536], [4.521, 3.928, 12.173], [4.081, 7.473, 10.205], [5.818, 1.536, 5.525], [7.659, 10.104, 5.41], [1.819, 3.884, 8.127], [4.148, 8.184, 6.074], [5.887, 1.155, 8.726], [1.2, 8.951, 6.134], [4.926, 4.071, 5.972], [9.696, 1.158, 8.466], [5.078, 9.391, 5.485], [6.974, 4.776, 15.745], [5.995, 4.373, 11.661], [1.77, 10.483, 6.146], [5.759, 2.565, 7.935], [4.992, 0.466, 20.671], [5.147, 2.194, 23.903], [1.147, 9.198, 22.315], [5.036, 3.954, 20.239], [10.36, 6.11, 18.328], [5.955, 9.25, 20.296], [7.813, 7.444, 22.8], [2.572, 1.422, 15.999], [5.15, 5.693, 23.902], [4.004, 0.445, 24.325], [1.82, 0.447, 20.52], [6.446, 7.442, 24.273], [9.535, 8.325, 17.186], [1.149, 5.696, 22.315], [6.397, 9.196, 22.316], [9.291, 3.404, 17.004], [1.194, 3.944, 24.27], [8.923, 2.194, 22.512], [8.925, 5.694, 22.51], [3.689, 4.006, 18.691], [7.526, 7.483, 20.686], [10.302, 7.347, 20.478], [4.987, 5.786, 18.477], [6.226, 5.709, 20.175], [2.445, 5.676, 18.575], [1.827, 8.467, 18.402], [9.253, 3.944, 24.323], [1.099, 5.749, 20.132], [6.394, 2.195, 22.316], [4.005, 7.445, 24.324], [10.12, 3.72, 14.257], [2.381, 7.438, 20.657], [1.144, 2.193, 22.312], [10.399, 2.193, 23.899], [4.003, 3.945, 24.328], [2.128, 2.574, 18.463], [6.445, 3.943, 24.272], [10.402, 9.193, 23.903], [7.523, 0.474, 20.527], [10.398, 5.693, 23.9], [1.197, 0.445, 24.272], [5.891, 9.021, 16.92], [2.562, 3.944, 22.799], [3.675, 9.195, 22.513], [8.489, 0.423, 18.76], [6.398, 5.694, 22.315], [6.555, 9.314, 14.864], [2.34, 3.986, 20.639], [10.346, 4.127, 20.126], [9.256, 0.446, 24.327], [5.149, 9.194, 23.902], [7.812, 0.444, 22.801], [9.459, 5.988, 15.878], [1.058, 9.071, 20.16], [8.76, 3.812, 18.972], [9.837, 1.83, 19.226], [3.672, 2.195, 22.514], [3.676, 5.693, 22.513], [5.972, 2.104, 20.248], [6.445, 0.446, 24.274], [2.562, 0.444, 22.798], [3.647, 7.475, 18.808], [4.285, 7.781, 16.803], [8.924, 9.195, 22.519], [2.564, 7.444, 22.798], [5.008, 7.399, 20.412], [9.255, 7.441, 24.326], [1.196, 7.446, 24.271], [7.811, 3.944, 22.798], [7.549, 3.845, 20.659], [8.832, 7.559, 19.118], [1.084, 2.332, 20.153], [5.046, 5.834, 16.172], [10.075, 1.2, 15.479], [7.271, 2.295, 18.537], [1.511, 9.407, 13.441], [8.049, 0.124, 14.912], [9.746, 9.56, 19.459], [1.898, 3.805, 12.907], [7.241, 9.057, 18.628], [10.304, 5.324, 12.143], [3.3, 0.822, 17.564], [6.352, 5.75, 12.352], [10.807, 7.079, 16.724], [7.047, 1.656, 14.681], [6.125, 2.457, 16.548], [10.733, 2.858, 15.919], [0.368, 8.381, 14.356], [4.701, 9.253, 18.69], [7.734, 0.209, 16.798], [7.829, 5.672, 18.855], [6.953, 7.176, 16.56], [6.345, 7.492, 13.229], [4.649, 2.07, 18.49], [4.998, 0.396, 16.593]]}, "notes_on_the_results": {"known_limit": "Where our DFT code holds a lanthanide's 4f shell in the core, it uses pslibrary's PAW files with an added f projector. That projector was set by agreement with VASP, so a repeat in VASP isn't wholly independent. "}, "run_times": ["melt and quench of 2 cells with the learned potential PET-MAD, 64 runs (167 atoms): 2,079 to 9,464 s each on 4 vCPUs (AMD EPYC, Intel Xeon).", "r²SCAN relaxation in our DFT code, 127 runs (167 atoms): 166 to 764 s each on 16 vCPUs (AMD EPYC, Intel Xeon).", "HSE06 single point in our DFT code, 4 runs (167 atoms): 463 to 773 s each on 16 vCPUs (AMD EPYC)."]}